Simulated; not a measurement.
{"formula": "Mg6IrPt2", "space_group": "P-3m1", "property": "optical response and colour of a metal", "method": {"name": "r²SCAN", "program": "dft", "known_error": "In our tests on 21 metals, its reflectance near 633 nm missed the measured one by 4 percentage points in the median, but by 19 to 28 in copper, TiN and AuAl₂, and in an earlier test by 38 in VN."}, "notes": ["The spectrum is that of independent particles, without local fields or spin–orbit coupling. The free electrons' damping isn't calculated, but taken as 0.1 eV. The transitions between bands are smeared by 0.1 eV, and their lifetimes, which would smooth peaks and dips, are left out.", "A reflectance is a flat surface's at normal incidence, and the colour is that of its mirror reflection in daylight. They and ε are means over polarisations. The film is free-standing and has that mean ε, and the sunlight is AM1.5G. The sphere is far smaller than the wavelength, and a value for a range is a mean over photon energy.", "The lowest plasmon is taken as the first energy at which ε₁ rises through zero with an ε₂ under 2, or under 5 if that zero is sharp. The strongest peak of energy loss can lie far higher. Over 8 eV ε₁ often grazes zero, so the plasmon can be many eV wide, and another zero could have counted. Its energy hasn't been tested against measurement."], "structure": {"cell": {"a": 4.534, "c": 8.483}, "sites": [["Mg", "2c", 0, 0, 0.299], ["Mg", "2d", "1/3", "2/3", 0.0856], ["Mg", "2d", "1/3", "2/3", 0.4336], ["Ir", "1a", 0, 0, 0], ["Pt", "2d", "1/3", "2/3", 0.7548]], "relaxed_in": "r²SCAN", "starting_structure": "a calculated one from the Alexandria database"}, "values": {"unscreened_plasma_energy_of_free_electrons_eV": 5.08, "least_unscreened_plasma_energy_over_polarisations_eV": 4.87, "polarisation_of_plasmon_and_onset": "none, as they are those of the mean ε", "lowest_plasmon_eV": 13.74, "interband_onset_eV": null, "reflectance_percent": {"450 nm": 57, "550 nm": 62, "633 nm": 63, "650 nm": 63}, "permittivity_at_633_nm": {"ε1": -8.6, "ε2": 18}, "interband_ε2": {"0.5 eV": 54, "0.75 eV": 45, "1 eV": 51, "1.25 eV": 34, "1.5 eV": 21, "2 eV": 17, "3 eV": 9.4, "5 eV": 5.3}, "plasmonic_quality_−ε1/ε2_at_633_nm": 0.48, "colour_CIELAB": {"L*": 83, "a*": 0, "b*": 4, "C*": 4}, "sunlight_absorbed_by_an_opaque_piece_percent": 33, "daylight_through_a_10_nm_film_percent": 27, "width_of_hyperbolic_range_eV": 0.0, "absorption_of_a_small_sphere_in_water_um2_per_um3": {"400 to 700 nm": 20, "700 to 1350 nm": 4.4}, "mean_interband_ε2_from_800_to_2500_nm": 41}, "ground_state": {"method": "r²SCAN", "program": "dft", "energy_above_hull_meV_per_atom": 82, "magnetic_order": "none"}, "notes_on_the_results": {"notes": ["The free electrons' plasma energy is 5.08 eV (5.2 across c and 4.9 along c). The mean ε₁ first rises through zero at 8.65 eV, but with an ε₂ of 2.5 that is too damped to count as a plasmon. With such a loss a zero counts only if its width is under a fifth of its energy, and this one's width is more than that energy. The lowest zero that is sharp, or has little loss, is the plasmon at 13.74 eV.", "The mean ε₂ of the transitions between bands is already over 1 at 0.3 eV, the lowest energy that is looked at, so no onset is given. A clear window, in which it stays under 1 just above the plasmon, is looked for only where the plasmon lies under 5 eV.", "The absorption of a small sphere of it in water has no strong, clear peak between 0.5 and 5 eV, but rises to 95 μm² per μm³ by 5 eV. The sphere's plasmon needs ε₁ near −3.5 and a small ε₂."]}, "run_times": {"this_property": ["r²SCAN single point with independent-particle optics (9 atoms, 450 k-points, 119 bands, k·p interpolation between the k-points): 68 s on 4 vCPUs (Intel Xeon)."]}}